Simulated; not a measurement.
{"film": "amorphous In₂O₃", "defect": "a proton", "series": "Protons in whole cells of amorphous In–Ga–Zn oxides, from film to film", "method": "Plane-wave PAW DFT in our DFT code, at the one k-point (¼, ¼, ¼) and at the film's own fixed lattice. r²SCAN found the structures, with the middle of a smooth cutoff at 330 eV in the searches and then at 540 eV. HSE06, DD-PBE0 and HISS are single points at those structures, at 510 eV. DD-PBE0 has 1/ε∞ = 0.243 of exact exchange, by the film's calculated ε∞, and HISS is a double range-separated hybrid. An even number of electrons was relaxed without spin, and then tested for a lower magnetic state in r²SCAN, but not in the hybrids. \"HSE06, relaxed\" has each structure converged again in HSE06. The search alone was at the k-point (½, ½, ½). A site is named by the metals about its O in the perfect film. The proton was relaxed from three starts on every O, and from more on the lower ones, with no anneal of the film. The hydride was relaxed in holes throughout the cell, and again about the lowest. A minimum or a hop wasn't kept if its atoms that move over 0.5 Å are 20 or more, and form a chain across the cell, and so join their own images. A glass can relax for good when it's disturbed. So at low or limiting minima the defect was undone and the film relaxed, and any gain of over 0.05 eV was added back there, and at each minimum that is nearer to that film than to the first. That test can miss a gain, so a low site may still owe some of its depth to one. It can also find a gain that a form hadn't taken, which puts that form too high. H⁻ was also searched at a few single sites of the same cell, at (¼, ¼, ¼) and with its hops. The lowest of those forms count too where, after tests for a chain and for a gain, they lie clearly under the others in r²SCAN or in a hybrid's single point. At −1, H was also searched throughout the cell as a hydroxyl beside two electrons that metals trap, mostly by drawing two metals together as the O between them made way. That search was at (¼, ¼, ¼), and passed over any form whose undoing left the glass itself lower. Each such form has its own correction for images. It had no hops, so how fast it arises is unknown. Hops between those minima were then tried in rounds, the likeliest to carry the flow first, by nudged elastic bands or from guessed saddles, and each saddle was converged and relaxed down both sides. It gets the lesser of their gains, and lies no lower than either. A converged elastic band also joins its own ends, at its top, and a low one that failed to was run longer, with twice the images. A band can step over a narrow saddle or a gain, or pass through a minimum or a hop that spans the cell, and so may join its ends too low. The search paired only minima whose O lie within 3.5 Å in the perfect film, and tried at most two hops between two O. But the film can shift two O together, so a last stage also allowed pairs whose O lie further apart, and any hop that was guessed to be low. It tried those that were likely to lower the way across, in up to six rounds. The long-range barrier is the top of the lowest way that was found from a site to its own periodic image, over the cell's lowest site, without the zero-point energy. The diffusivity D is that of one defect in equilibrium on the whole periodic network, as the mean of three axes. The search aims at the lowest way in any direction, so D is often that of one channel, which repeats from cell to cell. Rates are from harmonic transition-state theory with quantum modes and no thermal expansion, times Skodje and Truhlar's tunnelling factor for a parabolic barrier. A prefactor is one saddle's rate divided by exp(−barrier/kT), so it includes the zero-point energy, which the barrier leaves out. Every method's rate has r²SCAN's prefactor, in which any other mode within 15 cm⁻¹ of zero counts as 15. The modes are the whole cell's, at the search's settings. A site's share of the time includes its vibrations' free energy, and a rate from the lowest site counts only for that site's share. Only the sites and saddles that matter most were converged at 540 eV, and have their own hybrids and modes. The rest keep the search's energies, moved as those moved on average, though a hybrid can reorder them by a few tenths of an eV. A linear fit of ours, of the hybrids' energies to interatomic distances, then picked any further minima of charge +1 that a hybrid might put under the lowest, and up to three of those were converged too. One was passed over if it lay in another relaxed film, or if its own or a neighbour's undoing showed a gain in r²SCAN, or by that fit one of over half its depth in a hybrid. No value is the fit's. It also picked saddles to converge, where their assumed heights made a hybrid's way across seem too low or too high. A step's free energy is never taken as lower than that of either end. Where unconverged minima more than halved D in that way, the weightiest were converged too. A missed hop would make D too low, and a missed deeper site too high. A real film also has rarer and deeper sites than one cell, and other defects that trap, so fewer defects should move more slowly there. A formation energy has the Fermi level at the same method's conduction edge, with the atoms at rest, counts O from ½O₂ and H from ½H₂, and has Kumagai and Oba's correction for a charge's images, as the mean over the cell's converged structures at that charge. The level is the Fermi level at which the lowest forms that were found at the two charges tie, wherever they lie in the cell. It's counted from that edge, so one in the gap is negative. D at the edge is for the Fermi level at the conduction edge, if the proton freely becomes the cell's lowest hydride or, where that was searched, its lowest hydroxyl beside two trapped electrons, which are assumed not to move. It counts H's own three modes in each. A hydride can in fact hop, which may raise it by several decades where the (+1/−1) level is in the gap, while a lower form at −1 would lower it. In, Ga and Zn count as bonded to O within 2.65, 2.35 and 2.5 Å, and to H within 2.45, 2.2 and 2.25. A bond to O is broken or made if it passes that by 0.15 Å on both sides. Each quantity is over those cells that have it.", "film's_making": "The film is modelled by 7 cubic, periodic and stoichiometric cells of 180 atoms, with no surface and no hydrogen of their own. A learned potential cooled each from a melt, at 30 K/ps from 1,900 to 700 K, at no pressure. Most compositions were cooled more slowly, but those like this one then tend to crystallise. 5 more of this film's cells were dropped for beginning to crystallise. r²SCAN relaxed the cells to zero pressure, though a cube keeps a shear stress of about 1 GPa, and aged them: it put a vacancy (neutral, and +2) or a proton at each O, or a hydride beside each metal atom, relaxed, undid that and relaxed again, and kept any form that was over 0.04 eV lower with no O–O or metal–metal bond. A wider search can still find lower ones. A sputtered or ALD film isn't made so, and its structure may differ.", "known_errors": {"sites": "In six cells of different compositions, r²SCAN's search for the proton went on with more starts at every O and about 70% more hops, which lowered the lowest site in one, by 0.06 eV. An anneal by a learned potential, of 32 ps at up to 900 K, then led to a deeper site in two, by 0.12 and 0.18 eV (9 and 15% of the long-range barrier), or in all six, by up to 0.5, if changes that span the cell count. None of those cells was of lowered density. Some of a site's depth in a hybrid may be a gain of the film's that r²SCAN lacks. The remaining tests were of defects at single sites in such films. Forms in five compositions were relaxed again in cells eight times as large, in r²SCAN at the lower cutoff and with no new search. Some bare vacancies then gave their electrons to the band, and fell by 0.4 to 1.5 eV (30% of r²SCAN's gap or more), so the small cell can hold forms that a film wouldn't. They were all three neutral ones whose filled level lay within 0.3 eV of the conduction edge, three of 13 from there to 0.7, and seven of nine at +1 within 0.6, but none of 13 deeper forms. With electrons kept at the defect, 39 levels moved by 0.05 eV (root mean square; 4% of that gap), and 81 formation energies by 0.06, but 20 others, in which more than five atoms move over 0.5 Å, by 0.18 (15%). At the same structures, 16 r²SCAN levels differed in VASP by 0.04 eV, and 40 formation energies by 0.07 (root mean squares; 3 and 5% of the gap). From each method's conduction edge, 29 levels lay on average 0.57 eV higher in r²SCAN than in the RPA with G₀W₀'s edge, and 0.40 higher in HSE06 (19 and 14% of G₀W₀'s gap). DD-PBE0's and HISS's differed from the RPA's by 2 and 5% of it (root mean squares), though their gaps are 17% wider. Those tests were made before the hydroxyl was searched at −1. With about twice the starts its energy stayed within 0.05 eV at 17 of 24 sites, fell at six, by up to 0.3 eV (about 25% of r²SCAN's gap), and rose at one, by 0.4. A site then also starts from the whole cell's other minima, which lowered about one in eight, by a median of 0.3 eV and up to 1.2. Others may be missed by as much. In cells eight times as large, 20 forms with two electrons trapped beside one H were relaxed again too. Five of the nine whose filled level lay over r²SCAN's conduction edge or within 0.3 eV of it gave them to the band, but none of 11 deeper ones. With their electrons kept, their levels moved by 0.05 eV (root mean square; 3% of r²SCAN's gap). With the hydroxyl, 13 r²SCAN levels differed in VASP by 0.02 eV (2% of the gap), and 11 lay on average 0.57 eV over the RPA's, HSE06's 0.36 over, DD-PBE0's 0.04 under and HISS's 0.06 over (19, 12, 1 and 2% of G₀W₀'s gap). The correction for images puts its whole charge at the H, which by a model of two point charges lowers its level by about 0.02 eV.", "diffusion": "In six cells of different compositions, r²SCAN's search went on with more starts at every O and about 70% more hops, but within its limits on which minima it pairs. That moved the barrier by at most 0.04 eV (3%), and D at 300 °C by at most 0.4 of a decade. An anneal by a learned potential, of 32 ps at up to 900 K, then led to a deeper site in two, by 0.12 and 0.18 eV (9 and 15% of the barrier, and about a decade in D), or in all six, by up to 0.5, if changes that span the cell count. In 14 cells the lowest site and the two weightiest saddles were converged again in a cell eight times as large, in r²SCAN at the lower cutoff and with no new search. The heights of 27 saddles moved by 0.12 eV (root mean square; 9% of the mean barrier), and by up to 0.3, while 1 didn't converge. None of those cells was of lowered density. Some of a site's depth in a hybrid may be a gain of the film's that r²SCAN lacks. The remaining tests were of single hops in such films. At the full cutoff and with opposite finite differences, 12 hops' r²SCAN prefactors moved by 0.08 of a decade (root mean square; 20%), but the harmonic approximation itself wasn't tested. At the same structures, 31 r²SCAN barriers differed in VASP by 0.05 eV (root mean square; 6%). Against the RPA at the same structures, 36 barriers of defects with H were on average 12% lower in r²SCAN, and 7 to 8% in HSE06 and DD-PBE0, while HISS's scattered by 12%. For 24 of bare vacancies, the root mean square difference was 5% in HSE06 and DD-PBE0, 10% in r²SCAN and 14% in HISS."}, "lab_check": {"sites": "We found no measured thermodynamic level or formation energy of this defect in an amorphous film, so those and their trends with composition are unchecked. r²SCAN and HSE06 make H a shallow donor in crystalline ZnO, In₂O₃ and β-Ga₂O₃, as H or muonium is observed to be, while DD-PBE0 and HISS put its (+1/−1) level 0.3 eV under β-Ga₂O₃'s conduction edge. In dense amorphous InGaZnO₄ each method makes the lowest H⁺ stabler than the lowest H⁻ up to the conduction edge, in all eight cells, and in HSE06 no neutral atom was stable at any of 58 sites, as measured carriers and muons imply. A hydroxyl beside two trapped electrons, which was searched after that check, is stabler than the cell's lowest H⁺ at the edge in one of them in DD-PBE0 and HISS, and in none in r²SCAN or HSE06. With no bar set, H⁻'s filled level there (at the 50 or so sites where it stood out from the valence band) was on average 27% shallower in HSE06 than a measured state that grows with H but may be OH's, and 3 to 6% deeper in HISS and DD-PBE0. Five of hydrogen's harmonic wavenumbers in crystalline ZnO and In₂O₃ were 5.3% from measured ones in r²SCAN (root mean square, with the stretches' anharmonicity taken out), which just misses our bar of 5%. HSE06's gap of amorphous InGaZnO₄ is 21% under measured ones, and DD-PBE0's and HISS's are 8 to 9% over.", "diffusion": "For H⁺ in crystalline In₂O₃, HSE06's diffusivity at 450 °C was 6 times the measured one, within our bar of 30 times, but its activation energy was 44% (0.21 eV) too high, which misses our bar of 25%. In amorphous InGaZnO₄, HSE06's diffusivity (a geometric mean of eight cells) was off from four measured ones by a factor of 12 (from the logarithms' root mean square), within the bar of 30, being about 12 times too low at 100 °C and 19 times too high at 400. Its activation energy was 54% (0.44 eV) over the slope through those four, which misses the bar of 25%, and the other methods' were 46 to 68% over. The search was widened after the first comparison, in which HSE06 had a factor of 14 and 61%. The four are from one study, by way of a later paper's figure, of films rich in H whose ratio we took to be 1:1:1, and don't lie on one line: deuterium's slope up to 200 °C is 0.89 eV, and H's from 300 °C is 1.29. In crystalline ZnO, where we set no bar as measured slopes disagree, HSE06's diffusivity at 300 °C was about 85 times two measured ones, which traps may lower. Models of films' anneals and transistors' drift that were built on like calculations have missed their tests against measurements."}, "density_g/cm³": 6.77, "cells": 7, "the level (+1/−1) between a cell's lowest forms, with H⁻ alone at −1, from the conduction edge, in eV": {"cells": 7, "mean": {"DD-PBE0": 1.1}, "standard_deviation": {"DD-PBE0": 0.11}, "least": {"DD-PBE0": 0.9}, "most": {"DD-PBE0": 1.21}}, "the level (+1/−1) between a cell's lowest forms, with the lower of H⁻ and a hydroxyl beside two trapped electrons, from the conduction edge, in eV": {"cells": 7, "mean": {"DD-PBE0": 0.7}, "standard_deviation": {"DD-PBE0": 0.17}, "least": {"DD-PBE0": 0.41}, "most": {"DD-PBE0": 0.93}, "note": "In 6 of those cells it rests on a trap that is shallow in r²SCAN, and half or more of such forms ionised in a larger cell."}, "a cell's lowest formation energy at charge +1, with the Fermi level at the conduction edge, in eV": {"cells": 7, "standard_deviation": {"DD-PBE0": 0.1}, "least": {"DD-PBE0": -1.55}, "most": {"DD-PBE0": -1.25}}, "a cell's lowest formation energy at charge −1 as H⁻, with the Fermi level at the conduction edge, in eV": {"cells": 7, "mean": {"DD-PBE0": 0.79}, "standard_deviation": {"DD-PBE0": 0.24}, "least": {"DD-PBE0": 0.34}, "most": {"DD-PBE0": 1.08}}, "the long-range barrier at charge +1, in eV": {"cells": 7, "standard_deviation": {"DD-PBE0": 0.08}, "least": {"DD-PBE0": 1.2}}, "D's activation energy from 100 to 400 °C, in eV": {"cells": 7, "mean": {"DD-PBE0": 1.21}, "standard_deviation": {"DD-PBE0": 0.1}, "least": {"DD-PBE0": 1.07}}, "the formation energy at charge +1 at the top of the lowest way of hops across a cell, with the Fermi level at the conduction edge, in eV": {"cells": 7, "mean": {"DD-PBE0": -0.09}, "standard_deviation": {"DD-PBE0": 0.08}, "least": {"DD-PBE0": -0.24}, "most": {"DD-PBE0": -0.02}}, "log10 of D, in cm²/s, at 100 °C": {"cells": 7, "mean": {"DD-PBE0": -18.0}, "standard_deviation": {"DD-PBE0": 0.9}}, "log10 of D, in cm²/s, at 200 °C": {"cells": 7, "mean": {"DD-PBE0": -14.6}, "standard_deviation": {"DD-PBE0": 0.7}}, "log10 of D, in cm²/s, at 300 °C": {"cells": 7, "mean": {"DD-PBE0": -12.3}, "standard_deviation": {"DD-PBE0": 0.5}}, "log10 of D, in cm²/s, at 400 °C": {"cells": 7, "mean": {"DD-PBE0": -10.7}, "standard_deviation": {"DD-PBE0": 0.4}}, "log10 of D at the edge, in cm²/s, at 100 °C": {"cells": 7, "mean": {"DD-PBE0": -18.0}, "standard_deviation": {"DD-PBE0": 0.9}}, "log10 of D at the edge, in cm²/s, at 200 °C": {"cells": 7, "mean": {"DD-PBE0": -14.6}, "standard_deviation": {"DD-PBE0": 0.7}}, "log10 of D at the edge, in cm²/s, at 300 °C": {"cells": 7, "mean": {"DD-PBE0": -12.3}, "standard_deviation": {"DD-PBE0": 0.5}}, "log10 of D at the edge, in cm²/s, at 400 °C": {"cells": 7, "mean": {"DD-PBE0": -10.7}, "standard_deviation": {"DD-PBE0": 0.4}}}